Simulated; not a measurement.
{"formula": "La5Pd5Ag2", "space_group": "C2/m", "property": "electric field gradients and quadrupole couplings", "method": {"name": "r²SCAN", "program": "our DFT code", "known_error": "In our tests on 74 crystals, 83 quadrupole couplings of various elements lay typically 10% from the measured ones, and within 25% four times in five, though small ones can be far off."}, "notes": ["The gradients are for atoms at rest. Vzz is the tensor's principal value of largest size. A coupling is the size of eQVzz/h, for the isotope's tabulated quadrupole moment Q (Stone, IAEA, INDC(NDS)-0833, 2021). A site's number counts its element's sites in the structure's order."], "caution": "Some of these results are doubtful; see the notes after them.", "structure": {"cell": {"a": 15.438, "b": 4.142, "c": 11.423, "beta": 125.29}, "sites": [["La", "2a", 0, 0, 0], ["La", "4i", 0.1047, 0, 0.4297], ["La", "4i", 0.1861, 0, 0.8232], ["Pd", "2d", 0, 0.5, 0.5], ["Pd", "4i", 0.281, 0, 0.3381], ["Pd", "4i", 0.4211, 0, 0.1165], ["Ag", "4i", 0.3599, 0, 0.7481]], "relaxed_in": "r²SCAN", "starting_structure": "a calculated one from the Alexandria database"}, "values": {"sites": {"La1": {"Vzz_1e21_V_per_m2": 2.76, "asymmetry": 0.3, "Vzz_axis": "at 43° to its shortest bond (to Pd)", "isotope": "139La", "quadrupole_coupling_size_MHz": 13.7, "highest_NQR_line_MHz": 2.92}, "La2": {"Vzz_1e21_V_per_m2": 7.37, "asymmetry": 0.4, "Vzz_axis": "at 60° to its shortest bond (to Pd)", "isotope": "139La", "quadrupole_coupling_size_MHz": 36.7, "highest_NQR_line_MHz": 7.73}, "La3": {"Vzz_1e21_V_per_m2": -2.74, "asymmetry": 0.23, "Vzz_axis": "at 51° to its shortest bond (to Pd)", "isotope": "139La", "quadrupole_coupling_size_MHz": 13.6, "highest_NQR_line_MHz": 2.91}, "Pd1": {"Vzz_1e21_V_per_m2": -18.8, "asymmetry": 0.12, "isotope": "105Pd", "quadrupole_coupling_size_MHz": 300, "highest_NQR_line_MHz": 89.6}, "Pd2": {"Vzz_1e21_V_per_m2": -15.7, "asymmetry": 0.54, "isotope": "105Pd", "quadrupole_coupling_size_MHz": 250, "highest_NQR_line_MHz": 71.3}, "Pd3": {"Vzz_1e21_V_per_m2": -15.2, "asymmetry": 0.09, "isotope": "105Pd", "quadrupole_coupling_size_MHz": 243, "highest_NQR_line_MHz": 72.8}, "Ag": {"Vzz_1e21_V_per_m2": 11.9, "asymmetry": 0.71}}}, "ground_state": {"method": "r²SCAN", "program": "our DFT code", "energy_above_hull_meV_per_atom": 74, "magnetic_order": "none"}, "notes_on_the_results": {"notes": ["The gradient at Pd1, Pd2 and Pd3 is what is left of large parts that cancel. In our repeats of gradients over 0.3 × 10²¹ V/m² that passed our other checks, our DFT code's and VASP's sizes differed by over a quarter at 3 of 36 sites of Pd and 12 of 55 of Pt.", "At Pd1, Pd2, Pd3 and Ag, a coarser mesh of k-points may change the gradient by up to a quarter, or by 0.04 × 10²¹ V/m² where it is small."]}, "run_times": {"this_property": ["Our DFT code, r²SCAN single point with electric field gradients, 2 runs (12 atoms): 26 s (300 k-points) and 65 s (675 k-points) on 16 vCPUs (Intel Xeon)."]}}